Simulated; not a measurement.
{"formula": "C32H28Br2N8O2", "space_group": "P-1", "property": "spin–orbit splittings at the band edges", "method": {"name": "r²SCAN with spin–orbit coupling", "program": "dft", "known_error": "In our tests on 11 semiconductors with no atom heavier than tellurium, r²SCAN's split-off energies were typically 5% under the measured ones (in Carrier and Wei, arXiv:cond-mat/0403409), while its gaps are usually too narrow, and its spin splittings have had only one test against measurement (Sakano et al., arXiv:1205.3005)."}, "notes": ["The bands, and so the gap, were made self-consistent with spin–orbit coupling, with no atom moved.", "The crystal has an inversion, which with time reversal keeps every level twofold, so no band's spins are split.", "Coordinates of k are in the reciprocal axes of the conventional cell.", "The remaining notes are on the crystal's structure and ground state.", "In a crystal of molecules, the gap in r²SCAN+rVV10 was typically 35 to 45% narrower than by G₀W₀ in our tests."], "values": {"r²SCAN_gap_without_the_coupling_eV": 2.75, "r²SCAN_gap_with_the_coupling_eV": 2.74, "valence_top_at": "Γ", "conduction_bottom_at": "zone-boundary point k = (0.5, 0, 0)", "valence_spin_splitting_meV": 0, "valence_spin_splitting_coefficient_α_eV_Å": 0, "conduction_spin_splitting_meV": 0, "conduction_spin_splitting_coefficient_α_eV_Å": 0}, "structure": {"cell": {"a": 6.91, "b": 10.367, "c": 11.199, "alpha": 76.49, "beta": 75.84, "gamma": 84.13}, "sites": [["C", "2i", 0.0096, 0.084, 0.1526], ["C", "2i", 0.0462, 0.0961, 0.6532], ["C", "2i", 0.0499, 0.84, 0.9532], ["C", "2i", 0.0694, 0.5164, 0.8689], ["C", "2i", 0.1111, 0.0138, 0.7632], ["C", "2i", 0.133, 0.4644, 0.078], ["C", "2i", 0.1266, 0.9373, 0.3797], ["C", "2i", 0.1358, 0.5338, 0.7273], ["C", "2i", 0.202, 0.4808, 0.9482], ["C", "2i", 0.2327, 0.8619, 0.9735], ["C", "2i", 0.2962, 0.0322, 0.7851], ["C", "2i", 0.3508, 0.5672, 0.3859], ["C", "2i", 0.3573, 0.9566, 0.8898], ["C", "2i", 0.4283, 0.7502, 0.672], ["C", "2i", 0.4527, 0.4031, 0.6538], ["C", "2i", 0.4837, 0.6122, 0.6579], ["H", "2i", 0.0446, 0.2353, 0.9818], ["H", "2i", 0.0653, 0.4618, 0.696], ["H", "2i", 0.0868, 0.6324, 0.6811], ["H", "2i", 0.1522, 0.1011, 0.1694], ["H", "2i", 0.1715, 0.3424, 0.4435], ["H", "2i", 0.2379, 0.4369, 0.1389], ["H", "2i", 0.223, 0.6292, 0.4187], ["H", "2i", 0.3602, 0.4647, 0.9091], ["H", "2i", 0.3441, 0.8028, 0.6026], ["H", "2i", 0.3356, 0.7525, 0.7657], ["H", "2i", 0.3957, 0.1025, 0.7176], ["H", "2i", 0.3752, 0.316, 0.6594], ["H", "2i", 0.4383, 0.1953, 0.3431], ["H", "2i", 0.5017, 0.9707, 0.905], ["O", "2i", 0.0689, 0.2667, 0.4888], ["N", "2i", 0.1438, 0.1992, 0.5869], ["N", "2i", 0.2656, 0.9634, 0.408], ["N", "2i", 0.3333, 0.4372, 0.3821], ["N", "2i", 0.3499, 0.5175, 0.681], ["Br", "2i", 0.3174, 0.7599, 0.1179]], "relaxed_in": "r²SCAN+rVV10", "starting_structure": "a measured one from the Crystallography Open Database"}, "ground_state": {"method": "r²SCAN+rVV10", "program": "dft", "energy_above_hull_meV_per_atom": 305, "magnetic_order": "none"}, "notes_on_the_results": {"notes": ["Without the coupling, neither edge is a threefold level that lies clear of the other bands, so no split-off energy is given."]}, "run_times": {"this_property": ["r²SCAN single point, 2 runs (72 atoms): 18 s (18 k-points) and 34 s (60 k-points) on 16 vCPUs (Intel Xeon).", "r²SCAN single point with band energies, 2 runs (72 atoms, 18 k-points): 33 s (bands at 64 k-points) and 52 s (bands at 67 k-points) on 16 vCPUs (Intel Xeon).", "r²SCAN+SOC single point with band energies (72 atoms, 18 k-points, with a search for the band edges over many further k-points): 56 s on 16 vCPUs (Intel Xeon).", "Together these used 51 vCPU-minutes."]}}